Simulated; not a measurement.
{"formula": "Rb3Pr2PmO6", "space_group": "C2/m", "property": "refractive index and optical absorption", "method": {"name": "r²SCAN by independent particles, moved to HSE06's gap, without excitons, local fields, phonons or spin–orbit coupling", "program": "our DFT code", "known_error": "We have no test with 4f electrons held in the core, and in our tests on 54 other crystals with direct gaps over 1.2 eV, it missed the refractive index measured below the gap by 3% on average."}, "notes": ["The 4f electrons of Pr and Pm are held in the core, so every transition from or to them is missing, and the real crystal can absorb light below these onsets.", "Coordinates of k are in the reciprocal axes of the conventional cell.", "The remaining notes are on the crystal's structure and ground state.", "Pr and Pm are calculated as trivalent, with their 4f electrons held in the core, so those moments and levels are left out. Their PAW files are pslibrary's, regenerated with an added f projector that was set by agreement with VASP.", "Pr's filled 4f level can really lie above the anions' bands, and narrow the gap greatly.", "The gap in r²SCAN is usually too narrow, unless a real 4f level lies inside it."], "values": {"refractive_index_at_long_wavelengths": 1.86, "electronic_permittivity": 3.45, "refractive_index_at_589_nm": 1.89, "refractive_index_at_589_nm_by_polarisation": {"perpendicular to the ab plane": 1.83, "along a": 1.92, "along b": 1.92}, "birefringence_at_long_wavelengths": 0.083, "birefringence_at_589_nm": 0.09, "abbe_number": 35, "onset_of_direct_absorption_at_1_per_μm_eV": 4.88, "onset_above_band_gap_eV": 0.06, "onset_of_direct_absorption_at_10_per_μm_eV": 5.28, "direct_absorption_at_589_nm_per_μm": 0, "efficiency_of_an_ideal_solar_cell_0.5_μm_thick_by_direct_absorption_percent": 0.0}, "structure": {"cell": {"a": 6.341, "b": 10.982, "c": 6.896, "beta": 107.84}, "sites": [["Rb", "2a", 0, 0, 0], ["Rb", "4g", 0, 0.334, 0], ["Pr", "4h", 0, 0.1667, 0.5], ["Pm", "2d", 0, 0.5, 0.5], ["O", "4i", 0.2324, 0, 0.683], ["O", "8j", 0.2253, 0.3357, 0.683]], "relaxed_in": "r²SCAN", "starting_structure": "a calculated one from the Alexandria database"}, "ground_state": {"method": "r²SCAN", "program": "our DFT code", "energy_above_hull_meV_per_atom": 1, "magnetic_order_without_4f_moments": "none"}, "notes_on_the_results": {"notes": ["Every transition is moved up by 1.00 eV, which makes the least direct gap 4.86 eV, as in HSE06. The band gap in HSE06 is 4.82 eV, and without phonons nothing is absorbed between the two.", "The transition across r²SCAN's least direct gap, at the zone-boundary point k = (0, 1, 0), is weak: its Kane energy 2|p|²/m is 0.74 eV, as a mean over polarisations. The first transition at that point whose mean Kane energy is 1 eV or more lies 2.35 eV higher.", "The polarisations' onsets lie close together: their spread, from where one reaches 1 per μm to where all do, is 0.03 eV.", "Up to 12 eV, the mean ε₂, smoothed by 0.1 eV, has peaks of 3.3 at 7.3 eV and 5.0 at 9.5 eV.", "The onsets share the error of HSE06's gap. In our tests on crystals other than halides to which it gave 4 to 6 eV, HSE06 missed 14 measured band gaps by 0.4 eV on average, nearly always too narrow, and 28 edges of absorption by as much, either way."]}, "run_times": {"this_property": ["Our DFT code, HSE06 single point with band energies (12 atoms, 3×3×3 k-mesh, bands at 6 k-points): 1.8 min on 16 vCPUs (Intel Xeon).", "Our DFT code, r²SCAN single point with independent-particle optics, 2 runs (12 atoms, 100 k-points): 23 s (1 k-point for the optics, 40 empty bands) and 15 min (60 empty bands, k·p interpolation between the k-points) on 4 vCPUs (Intel Xeon).", "Together these used 89 vCPU-minutes."]}}